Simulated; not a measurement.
{"formula": "Ca2PdAu3In2", "space_group": "P3m1", "property": "relaxed structure and formation energy", "method": {"name": "r²SCAN", "program": "dft", "known_error": "On alloys and other crystals with few anions or none in our tests, it missed measured formation enthalpies by 0.05 eV per atom and volumes by 1.5% on average. Its competing phases and elements may have used any of our builds. Put on one zero, their energies agreed within 0.13 meV per atom in nine of ten, but about one magnetic run in fifty ended in another state."}, "notes": ["A learned potential took the relaxation's first steps, and DFT finished it. No distortion of lower symmetry was looked for, except any that an order of spins or orbitals brings, so the crystal may be unstable against one.", "The values with spin–orbit coupling rest on a further run, with no atom moved. All the others leave it out.", "The hull is built from a list of measured and predicted phases of these elements, in the same method. Most of those were relaxed by a learned potential and then loosely by DFT, which in a few left the potential's cell as it was.", "In our tests the cohesive energies of 22 transition metals missed by 0.4 eV per atom on average, and a compound carries its elements' errors in proportion.", "The states at the Fermi level are averaged over about 0.1 eV.", "A label such as Ca1 counts that element's sites, in the structure's order.", "Our list of phases has no other structure of this formula, so none was compared."], "values": {"formation_energy_eV_per_atom": -0.692, "energy_above_hull_meV_per_atom": 25, "cohesive_energy_eV_per_atom": 3.61, "band_gap_eV": 0.0, "states_at_fermi_level_per_eV_per_atom": 0.48, "unenhanced_sommerfeld_coefficient_mJ_per_K2_per_mol_of_atoms": 1.13, "density_g_per_cm3": 9.59, "volume_Å3_per_atom": 21.81, "magnetic_order": "none", "formation_energy_with_spin_orbit_eV_per_atom": -0.697, "band_gap_with_spin_orbit_eV": 0.0, "states_at_fermi_level_with_spin_orbit_per_eV_per_atom": 0.48, "dimensions_of_bonding": 3, "is_polar": true, "nearest_neighbours_Å": {"Pd–In": 2.77, "Au–In": 2.85, "Ca–Pd": 3.0, "Ca–Au": 3.04}, "neighbours": {"Ca1": "1 Pd at 3.00 Å, 7 Au (3 at 3.06, 3 at 3.11 and 1 at 3.19 Å) and 6 In (3 at 3.56 and 3 at 3.63 Å)", "Ca2": "5 Au (1 at 3.04, 3 at 3.05 and 1 at 3.16 Å), 3 Pd at 3.13 Å and 6 In (3 at 3.46 and 3 at 3.53 Å)", "Pd": "3 In at 2.77 Å, 4 Au (1 at 2.95 and 3 at 3.09 Å) and 4 Ca (1 at 3.00 and 3 at 3.13 Å)", "Au1": "3 In at 2.85 Å, 1 Pd at 2.95 Å, 4 Ca (3 at 3.05 and 1 at 3.19 Å) and 3 Au at 3.24 Å", "Au2": "3 In at 2.85 Å, 1 Au at 2.94 Å, 4 Ca (1 at 3.04 and 3 at 3.11 Å) and 3 Pd at 3.09 Å", "Au3": "3 In at 2.85 Å, 4 Au (1 at 2.94 and 3 at 3.24 Å) and 4 Ca (3 at 3.06 and 1 at 3.16 Å)", "In1": "3 Pd at 2.77 Å, 3 Au at 2.85 Å and 6 Ca (3 at 3.46 and 3 at 3.63 Å)", "In2": "6 Au at 2.85 Å and 6 Ca (3 at 3.53 and 3 at 3.56 Å)"}, "lowest_mixture_of_other_formulas": [{"formula": "Ca3Au5", "space_group": "P-62m", "share_of_atoms": 0.5, "formation_energy_eV_per_atom": -0.8, "structure_is_from": "Alexandria"}, {"formula": "Pd2In3", "space_group": "P-3m1", "share_of_atoms": 0.312, "formation_energy_eV_per_atom": -0.556, "structure_is_from": "the Materials Project"}, {"formula": "CaAuIn", "space_group": "Pnma", "share_of_atoms": 0.188, "formation_energy_eV_per_atom": -0.765, "structure_is_from": "the Materials Project"}], "energy_above_that_mixture_meV_per_atom": 25}, "structure": {"cell": {"a": 4.695, "c": 9.137}, "sites": [["Ca", "1a", 0, 0, 0], ["Ca", "1b", "1/3", "2/3", 0.4988], ["Pd", "1a", 0, 0, 0.328], ["Au", "1a", 0, 0, 0.651], ["Au", "1b", "1/3", "2/3", 0.1662], ["Au", "1b", "1/3", "2/3", 0.8447], ["In", "1c", "2/3", "1/3", 0.264], ["In", "1c", "2/3", "1/3", 0.7469]], "relaxed_in": "r²SCAN", "before_relaxation": {"source": "a calculated one from the Open Quantum Materials Database", "space_group": "P3m1", "cell": {"a": 4.751, "c": 9.176}, "sites": [["Ca", "1a", 0, 0, 0], ["Ca", "1b", "1/3", "2/3", 0.4979], ["Pd", "1a", 0, 0, 0.3293], ["Au", "1a", 0, 0, 0.65], ["Au", "1b", "1/3", "2/3", 0.1647], ["Au", "1b", "1/3", "2/3", 0.8446], ["In", "1c", "2/3", "1/3", 0.2648], ["In", "1c", "2/3", "1/3", 0.7469]]}}, "notes_on_the_results": {"notes": ["The formation energy is relative to fcc Ca, fcc Pd (ferromagnetic in r²SCAN, unlike the real metal; the moments lower that metal by about 10 meV per Pd atom), fcc Au and tetragonal In.", "No lower state came from starting with parallel spins."]}, "run_times": {"relaxation_and_ground_state": ["The learned potential PET-MAD, first guess at the structure, which DFT may not use (8 atoms): 8 s on 4 vCPUs (Intel Xeon).", "r²SCAN single point, 5 runs (8 atoms): from 11 s (243 k-points, light settings) to 21 s (576 k-points) on 4 vCPUs (AMD EPYC), summing to 75 s.", "r²SCAN relaxation (8 atoms, 243 k-points, 5 steps): 11 s on 16 vCPUs (AMD EPYC).", "r²SCAN single point with band energies (8 atoms, 375 k-points, bands at 161 k-points): 15 s on 16 vCPUs (AMD EPYC).", "r²SCAN single point with density of states (8 atoms, 144 k-points, 1,152-point k-mesh for the density of states): 27 s on 4 vCPUs (AMD EPYC).", "r²SCAN+SOC single point with density of states (8 atoms, 144 k-points, 1,152-point k-mesh for the density of states): 40 s on 16 vCPUs (AMD EPYC).", "Together these used 25 vCPU-minutes."]}}